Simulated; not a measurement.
{"formula": "Ca2HfSnN4", "space_group": "P2/m", "property": "electric field gradients and quadrupole couplings", "method": {"name": "r²SCAN", "program": "dft", "known_error": "In our tests on 74 crystals, 83 quadrupole couplings of various elements lay typically 10% from the measured ones, and within 25% four times in five, though small ones can be far off."}, "notes": ["The gradients are for atoms at rest. Vzz is the tensor's principal value of largest size. A coupling is the size of eQVzz/h, for the isotope's tabulated quadrupole moment Q (Stone, IAEA, INDC(NDS)-0833, 2021). A site's number counts its element's sites in the structure's order.", "Spin–orbit coupling is left out, which can move the gradients at and beside Hf and Sn. In our tests it moved some heavy elements' by next to nothing, and Bi's in Bi₂Se₃ by over half.", "The remaining notes are on the crystal's structure and ground state.", "The gap in r²SCAN is typically 20 to 30% too narrow, by our tests."], "structure": {"cell": {"a": 5.728, "b": 3.281, "c": 5.915, "beta": 109.63}, "sites": [["Ca", "1a", 0, 0, 0], ["Ca", "1e", 0.5, 0.5, 0], ["Hf", "1f", 0, 0.5, 0.5], ["Sn", "1g", 0.5, 0, 0.5], ["N", "2m", 0.2302, 0, 0.719], ["N", "2n", 0.2607, 0.5, 0.2854]], "relaxed_in": "r²SCAN", "starting_structure": "a calculated one from the Alexandria database"}, "values": {"sites": {"Ca1": {"Vzz_1e21_V_per_m2": -2.3, "asymmetry": 0.03, "isotope": "43Ca", "quadrupole_coupling_size_MHz": 2.27, "highest_NQR_line_MHz": 0.486}, "Ca2": {"Vzz_1e21_V_per_m2": -2.19, "asymmetry": 0.32, "isotope": "43Ca", "quadrupole_coupling_size_MHz": 2.16, "highest_NQR_line_MHz": 0.458}, "Hf": {"Vzz_1e21_V_per_m2": 10.8, "asymmetry": 0.55, "isotope": "177Hf", "quadrupole_coupling_size_MHz": 878, "highest_NQR_line_MHz": 182}, "Sn": {"Vzz_1e21_V_per_m2": 5.93, "asymmetry": 0.35}, "N1": {"Vzz_1e21_V_per_m2": 2.97, "asymmetry": 0.07, "Vzz_axis": "towards a neighbouring Sn", "isotope": "14N", "quadrupole_coupling_size_MHz": 1.47, "highest_NQR_line_MHz": 1.13}, "N2": {"Vzz_1e21_V_per_m2": -3.5, "asymmetry": 0.69, "Vzz_axis": "towards a neighbouring Ca", "isotope": "14N", "quadrupole_coupling_size_MHz": 1.73, "highest_NQR_line_MHz": 1.59}}}, "ground_state": {"method": "r²SCAN", "program": "dft", "energy_above_hull_meV_per_atom": 46, "magnetic_order": "none"}, "notes_on_the_results": {"notes": ["By Löwdin's projections, N1's p orbital along the axis of Vzz holds 1.37 electrons, and the two across it 1.49 each on average; N2's p orbital along the axis of Vzz holds 1.56 electrons, and the two across it 1.40 each on average. These counts move charge from anions to cations, so they compare only between sites with like neighbours, and to about 0.03 electron. In our tests an imbalance of under 0.2 electron followed the gradient poorly."]}, "run_times": {"this_property": ["r²SCAN single point with electric field gradients (8 atoms, 384 k-points): 16 s on 4 vCPUs (AMD EPYC).", "r²SCAN single point (8 atoms, 384 k-points): 25 s on 4 vCPUs (AMD EPYC).", "Together these used 2.7 vCPU-minutes."]}}